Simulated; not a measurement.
{"formula": "CaPdF6", "space_group": "P-31c", "property": "band gap under pressure", "method": {"name": "r²SCAN, from cells of slightly less and more volume with the shape and atoms relaxed, at 0 K", "program": "dft", "known_error": "In our tests of r²SCAN on nine mostly stiff crystals without moments, the gap's dE/d ln V was on average 1.0 eV from the measured one and its dE/dP 7 meV per GPa, though a soft crystal's error per GPa can be many times that."}, "notes": ["The remaining notes are on the crystal's structure and ground state.", "In our tests on compounds of Rh, Ir, Pd, Pt or Au with oxygen or a halogen, the gap in r²SCAN was typically 30 to 50% narrower than HSE06's, which may itself be too wide."], "caution": "Some of these results are doubtful; see the notes after them.", "values": {"gap_slope_with_pressure_meV_per_GPa": -0.4, "gap_slope_with_log_volume_eV": 0.01, "least_direct_gap_slope_with_log_volume_eV": 0.01, "hydrostatic_bulk_modulus_GPa": 24.6}, "structure": {"cell": {"a": 5.138, "c": 9.857}, "sites": [["Ca", "2c", "1/3", "2/3", 0.25], ["Pd", "2b", 0, 0, 0], ["F", "12i", 0.0085, 0.3055, 0.6139]], "relaxed_in": "r²SCAN", "starting_structure": "a calculated one from the Alexandria database"}, "ground_state": {"method": "r²SCAN", "program": "dft", "energy_above_hull_meV_per_atom": 0, "band_gap_eV": 2.59, "magnetic_order": "none"}, "notes_on_the_results": {"notes": ["With 2% less and more volume (steps of 0.02 in ln V), and the shape and atoms relaxed, the pressure changes by +0.56 and −0.42 GPa, which is a bulk modulus of 24.6 GPa. Each 1% of volume changes a by 0.46% and c by 0.08%.", "The r²SCAN gap changes by 0 meV when squeezed and by +1 meV when stretched, so dE/d ln V is 0.01 eV and dE/dP is −0.4 meV per GPa.", "The gap stays direct, so the least direct gap has nearly the same slope.", "A slope of under 1 eV in the volume is within the method's error, so even its sign is unsure."]}, "run_times": {"this_property": ["r²SCAN relaxation in a fixed cell, 7 runs (16 atoms, 256 k-points): from 8 s (1 step) to 13 s (4 steps) on 16 vCPUs (AMD EPYC), summing to 69 s.", "r²SCAN single point with band energies, 3 runs (16 atoms, 48 k-points, bands at 28 k-points): 9 to 10 s each on 4 vCPUs (AMD EPYC), summing to 29 s.", "Together these used 20 vCPU-minutes."]}}